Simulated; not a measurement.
{"material": "amorphous B₄₅C₃₇H₁₈ at 2.397 g/cm³", "family": "covalent amorphous films", "design": {"base": "B", "second": "H", "second_percent": 18, "third": "C", "third_percent": 37, "fourth": null, "fourth_percent": 0, "packing": 93}, "nominal_atomic_percent": {"B": 45.0, "C": 37.0, "H": 18.0}, "method": "One cell of this glass, which learned potentials quenched from the melt and DFT then relaxed. One cell's values scatter about the glass's. Springs hindered gas molecules from forming while it was hot, and where there is Si they also hinder any O from bonding to C or H. The density is an input. So fast a quench leaves far more dangling bonds than a real film has, and the composition may really crystallise or unmix. VASP then calculated the cells in r²SCAN+rVV10 at one k-point, without spin. A cell counts as relaxed if no force is over 0.15 eV/Å. A learned potential proposes how the ions follow a strain or a field, and directions in which it slides are pinned. That can leave one cell's modulus a fifth too high. The moduli are Voigt's averages, an upper bound. Neighbours are counted within 0.4 Å of the sum of their covalent radii but not across four-membered rings, and their means are over the atoms other than hydrogen. The mean bond length averages each kind of bond's median, and leaves out bonds to hydrogen. The formation energy is from the elements' crystals and molecules, whose runs had their own cutoff and k-meshes, with no correction. The electrons' responses are plain r²SCAN's. The spectrum is of independent electrons on a finer mesh, with the empty bands raised by HSE06's shift. The index is at 633 nm, from ε∞ in a finite field, with that spectrum's dispersion. A defect's absorption can pull a cell's index below √ε∞.", "check_against_measurements": {"summary": "Against measurements on deposited films, at their measured densities, this method's mean error, and its root-mean-square error in a change, were: Young's modulus 15% high and 31% (9 cases, and 4 with no value); index 31% high and 76% (10 cases, and 7 with no value); dielectric constant κ 4% low and 23% (13 cases, and 1 with no value). Over amorphous materials of all sorts, they were 1% high and 2% for 50 bond lengths, and 1% high and 13% for 53 coordination numbers. The index did no better than predicting no change. No formation energy or thermal conductivity was compared.", "properties": {"Young's modulus": {"bar": "missed, with an error in a change of 31%, against a bar of 22% and 143% for predicting no change", "least_change_taken_as_resolved": "37%"}, "dielectric constant κ": {"bar": "missed, with an error in a change of 23%, against a bar of 15% and 40% for predicting no change", "least_change_taken_as_resolved": "27%"}, "mean bond length": {"bar": "missed, with an error in a change of 2.7% among films, against a bar of 2% and 22% for predicting no change", "least_change_taken_as_resolved": "4%"}, "mean coordination number": {"bar": "missed, with an error in a change of 13% (15% among films), against a bar of 10% and 69% for predicting no change", "least_change_taken_as_resolved": "17%"}}, "failed": {"refractive index": "an error in a change of 76%, against a bar of 3.5% and 18% for predicting no change"}}, "atoms_in_the_cell": {"B": 50, "C": 41, "H": 20}, "density_g_per_cm3": 2.397, "youngs_modulus_gpa": 300.858, "mean_coordination": 4.209, "mean_bond_length_angstrom": 1.63, "formation_energy_ev_per_atom": 0.293, "pressure_gpa": 11.77, "bulk_modulus_gpa": 205.994, "shear_modulus_gpa": 119.713, "hse06_gap_between_levels_at_gamma_ev": 0.505, "failures": ["It gave no response to a field. Its ε∞ was very uneven or far too large, as a level in the gap can make it, and is left out."], "structure_from_the_learned_potential": {"cubic_cell_side_angstrom": 9.002, "positions_angstrom": {"B": [[5.475, 0.74, 6.497], [3.331, 7.061, 3.744], [6.634, 5.74, 1.983], [2.537, 3.157, 5.171], [4.965, 6.377, 5.305], [6.148, 2.468, 2.265], [4.212, 0.299, 8.767], [7.341, 6.42, 6.99], [6.642, 4.611, 8.702], [0.2, 1.287, 0.764], [1.029, 7.596, 2.779], [5.472, 6.862, 8.883], [5.064, 8.093, 5.084], [0.087, 8.56, 6.525], [7.074, 1.059, 2.66], [2.316, 3.656, 2.069], [6.519, 7.025, 5.42], [7.52, 4.041, 6.62], [7.506, 2.878, 3.262], [1.189, 3.67, 0.584], [2.779, 5.059, 4.541], [2.058, 5.659, 2.116], [0.227, 5.12, 3.453], [8.42, 7.446, 7.847], [5.789, 5.603, 6.509], [2.909, 1.032, 6.71], [4.143, 1.301, 4.802], [0.073, 1.855, 5.21], [4.458, 3.194, 3.319], [2.065, 5.244, 7.192], [1.035, 3.37, 3.32], [6.118, 1.083, 1.153], [1.865, 7.944, 8.231], [7.698, 0.223, 1.039], [0.312, 6.014, 7.164], [1.728, 0.469, 0.121], [3.839, 4.53, 0.636], [4.72, 5.408, 1.723], [8.294, 6.38, 1.112], [6.055, 4.0, 2.975], [2.903, 5.602, 8.566], [7.458, 8.111, 6.519], [0.332, 8.64, 0.799], [8.662, 2.853, 0.083], [8.863, 0.581, 2.361], [7.88, 1.559, 7.18], [1.269, 2.214, 8.791], [5.064, 2.576, 7.36], [2.874, 7.858, 1.179], [1.714, 0.834, 4.305]], "C": [[4.057, 2.841, 4.871], [7.575, 4.959, 0.884], [4.771, 4.835, 3.167], [4.151, 5.746, 4.173], [8.165, 7.764, 0.364], [1.353, 2.383, 4.485], [4.91, 3.371, 6.033], [8.358, 5.28, 6.2], [8.504, 3.873, 1.256], [8.419, 5.566, 4.769], [4.196, 2.988, 0.802], [2.917, 0.396, 5.215], [0.28, 1.131, 6.625], [3.098, 0.394, 0.921], [6.135, 3.125, 8.441], [4.294, 1.227, 7.453], [7.609, 2.018, 4.62], [6.191, 5.857, 7.948], [2.174, 4.824, 0.83], [6.804, 0.42, 7.133], [2.5, 7.094, 2.456], [5.458, 0.531, 4.86], [6.117, 4.21, 5.852], [7.605, 2.991, 7.857], [8.983, 6.462, 2.489], [3.065, 7.146, 8.806], [5.489, 6.665, 1.391], [2.092, 4.566, 5.858], [1.898, 4.701, 3.331], [3.54, 2.672, 2.108], [3.301, 1.176, 2.177], [3.419, 7.97, 5.046], [0.94, 7.44, 7.131], [7.474, 6.441, 4.355], [4.381, 7.799, 8.292], [5.662, 2.574, 0.739], [0.679, 8.909, 3.556], [1.551, 1.682, 7.273], [7.508, 6.733, 2.94], [6.825, 0.739, 4.23], [8.69, 3.681, 2.685]], "H": [[5.301, 7.514, 2.04], [7.402, 8.874, 4.512], [5.275, 0.229, 0.963], [7.176, 7.746, 2.74], [4.496, 6.009, 6.441], [7.022, 2.506, 5.395], [1.053, 4.503, 5.577], [0.804, 5.198, 7.976], [2.895, 7.315, 5.759], [8.996, 8.535, 4.329], [4.132, 0.707, 2.721], [6.377, 4.352, 4.802], [6.627, 0.277, 8.203], [1.734, 2.727, 6.926], [4.18, 3.972, 6.641], [4.442, 7.79, 7.212], [2.42, 0.998, 2.811], [4.052, 4.98, 8.414], [3.621, 2.505, 0.015], [0.473, 1.68, 1.999]]}}, "structure_relaxed_by_dft": {"cubic_cell_side_angstrom": 9.002, "positions_angstrom": {"B": [[5.437, 0.741, 6.454], [3.381, 7.09, 3.709], [6.682, 5.951, 1.904], [2.569, 3.132, 5.155], [5.034, 6.322, 5.254], [6.195, 2.403, 2.249], [4.135, 0.326, 8.682], [7.315, 6.401, 7.027], [6.544, 4.654, 8.759], [0.155, 1.334, 0.783], [1.056, 7.614, 2.796], [5.419, 6.92, 8.847], [5.028, 8.07, 5.09], [0.092, 8.547, 6.512], [7.133, 1.012, 2.683], [2.29, 3.629, 2.045], [6.528, 7.016, 5.448], [7.537, 4.005, 6.624], [7.567, 2.815, 3.248], [1.178, 3.712, 0.626], [2.872, 5.001, 4.473], [2.149, 5.667, 2.105], [0.279, 5.149, 3.454], [8.372, 7.496, 7.793], [5.795, 5.584, 6.503], [2.932, 1.035, 6.658], [4.146, 1.273, 4.776], [0.076, 1.861, 5.248], [4.437, 3.132, 3.299], [2.281, 5.162, 7.111], [1.029, 3.394, 3.337], [6.113, 1.004, 1.168], [1.802, 7.914, 8.207], [7.715, 0.237, 1.029], [0.256, 5.979, 7.269], [1.703, 0.596, 0.002], [3.89, 4.498, 0.611], [4.73, 5.433, 1.67], [8.355, 6.398, 1.082], [5.974, 3.82, 3.029], [2.874, 5.594, 8.56], [7.368, 8.119, 6.515], [0.315, 8.712, 0.743], [8.634, 2.895, 0.1], [8.901, 0.502, 2.359], [7.874, 1.547, 7.19], [1.221, 2.268, 8.84], [5.085, 2.587, 7.355], [2.914, 7.879, 1.155], [1.683, 0.825, 4.334]], "C": [[4.073, 2.819, 4.855], [7.503, 4.998, 0.919], [4.881, 4.865, 3.098], [4.205, 5.761, 4.105], [8.223, 7.759, 0.314], [1.347, 2.396, 4.532], [4.967, 3.324, 6.002], [8.404, 5.241, 6.218], [8.464, 3.916, 1.265], [8.483, 5.612, 4.784], [4.203, 2.952, 0.788], [2.909, 0.388, 5.171], [0.278, 1.097, 6.648], [3.074, 0.412, 0.865], [6.144, 3.139, 8.45], [4.276, 1.254, 7.402], [7.639, 1.998, 4.62], [6.137, 5.878, 7.966], [2.219, 4.839, 0.834], [6.768, 0.458, 7.084], [2.54, 7.131, 2.438], [5.465, 0.494, 4.813], [6.15, 4.204, 5.85], [7.607, 2.961, 7.849], [0.013, 6.487, 2.489], [3.017, 7.156, 8.769], [5.45, 6.739, 1.368], [2.204, 4.537, 5.819], [1.913, 4.713, 3.317], [3.522, 2.652, 2.112], [3.22, 1.17, 2.151], [3.421, 7.963, 5.036], [0.882, 7.429, 7.117], [7.528, 6.473, 4.363], [4.335, 7.842, 8.238], [5.67, 2.497, 0.721], [0.683, 8.879, 3.604], [1.562, 1.473, 7.363], [7.564, 6.799, 2.942], [6.851, 0.715, 4.243], [8.64, 3.741, 2.705]], "H": [[5.272, 7.577, 2.043], [7.43, 8.866, 4.591], [5.254, 0.195, 1.291], [7.267, 7.836, 2.788], [4.524, 5.964, 6.4], [7.03, 2.517, 5.365], [1.137, 4.573, 5.615], [0.35, 5.428, 8.332], [2.905, 7.27, 5.723], [8.956, 8.518, 4.342], [4.007, 0.647, 2.715], [6.442, 4.365, 4.8], [6.562, 0.377, 8.172], [1.835, 2.566, 7.24], [4.224, 3.902, 6.638], [4.385, 7.804, 7.149], [2.297, 1.004, 2.714], [4.05, 4.996, 8.39], [3.618, 2.428, 0.038], [0.456, 1.656, 2.037]]}}, "run_times": ["melt and quenches on learned NEPs in LAMMPS, and an anneal on PET-MAD-S 1.6, 6 runs (111 to 112 atoms): 4,381 to 4,760 s each on 4 vCPUs (Intel Xeon).", "r²SCAN+rVV10 relaxation in VASP, 6 runs (111 to 112 atoms): 315 to 632 s each on 16 vCPUs (AMD EPYC, Intel Xeon).", "r²SCAN response to a field in VASP, 4 runs (111 atoms): 492 to 1,053 s each on 16 vCPUs (AMD EPYC, Intel Xeon).", "r²SCAN+rVV10 force constants in VASP, 4 runs (111 atoms): 331 to 637 s each on 16 vCPUs (AMD EPYC, Intel Xeon).", "r²SCAN+rVV10 elastic constants in VASP, 6 runs (111 to 112 atoms): 512 to 1,075 s each on 16 vCPUs (AMD EPYC, Intel Xeon).", "HSE06 levels in VASP, 4 runs (111 atoms): 40 to 73 s each on 16 vCPUs (AMD EPYC, Intel Xeon).", "r²SCAN optical spectrum in VASP, 4 runs (111 atoms): 165 to 195 s each on 16 vCPUs (AMD EPYC, Intel Xeon)."]}